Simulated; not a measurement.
{"formula": "SrCaYBiO6", "space_group": "P-4n2", "property": "relaxed structure and formation energy", "method": {"name": "r²SCAN", "program": "dft", "known_error": "On oxides and halides in our tests, it missed measured formation enthalpies by 0.07 eV per atom and volumes by 1% on average. Its competing phases and elements may have used any of our builds. Put on one zero, their energies agreed within 0.13 meV per atom in nine of ten, but about one magnetic run in fifty ended in another state."}, "notes": ["A learned potential took the relaxation's first steps, and DFT finished it. No distortion of lower symmetry was looked for, except any that an order of spins or orbitals brings, so the crystal may be unstable against one.", "The values with spin–orbit coupling rest on a further run, with no atom moved. All the others leave it out. In our tests on four compounds of Pb, formation energies lay 0.12 eV per atom below measured enthalpies on average without the coupling, and 0.03 below with it.", "The hull is built from a list of measured and predicted phases of these elements, in the same method. Most of those were relaxed by a learned potential and then loosely by DFT, which in a few left the potential's cell as it was.", "In our tests the cohesive energies of 22 transition metals missed by 0.4 eV per atom on average, and a compound carries its elements' errors in proportion.", "Without spin–orbit coupling, which lowers free atoms of Tl, Pb, Bi and Po, the cohesive energy is too high.", "A label such as O1 counts that element's sites, in the structure's order.", "The relaxed crystal is itself among the listed phases, one from the Materials Project.", "The gap in r²SCAN is typically 20 to 30% too narrow, by our tests."], "structure": {"cell": {"a": 5.843, "c": 8.511}, "sites": [["Sr", "2c", 0, 0.5, 0.25], ["Ca", "2d", 0, 0.5, 0.75], ["Y", "2a", 0, 0, 0], ["Bi", "2b", 0, 0, 0.5], ["O", "4e", 0, 0, 0.256], ["O", "8i", 0.1659, 0.3162, 0.5116]], "relaxed_in": "r²SCAN", "before_relaxation": {"source": "a calculated one from the Materials Project", "space_group": "P-4n2", "cell": {"a": 5.923, "c": 8.599}, "sites": [["Sr", "2c", 0, 0.5, 0.25], ["Ca", "2d", 0, 0.5, 0.75], ["Y", "2a", 0, 0, 0], ["Bi", "2b", 0, 0, 0.5], ["O", "4e", 0, 0, 0.255], ["O", "8i", 0.1649, 0.3194, 0.5105]]}}, "values": {"formation_energy_eV_per_atom": -2.596, "energy_above_hull_meV_per_atom": 70, "cohesive_energy_eV_per_atom": 5.33, "band_gap_eV": 2.77, "gap_is_direct": false, "least_direct_gap_eV": 2.97, "density_g_per_cm3": 5.96, "volume_Å3_per_atom": 14.53, "magnetic_order": "none", "formation_energy_with_spin_orbit_eV_per_atom": -2.549, "band_gap_with_spin_orbit_eV": 2.8, "least_direct_gap_with_spin_orbit_eV": 2.99, "dimensions_of_bonding": 3, "is_polar": false, "nearest_neighbours_Å": {"Bi–O": 2.08, "Y–O": 2.18, "Ca–O": 2.49, "Sr–O": 2.66}, "neighbours": {"Sr": "12 O (4 at 2.66, 4 at 2.92 and 4 at 3.37 Å)", "Ca": "8 O (4 at 2.49 and 4 at 2.92 Å) [distorted CaO₈ cube; 4 more O at 3.49 Å]", "Y": "6 O (2 at 2.18 and 4 at 2.23 Å) [YO₆ octahedron]", "Bi": "6 O (2 at 2.08 and 4 at 2.09 Å) [BiO₆ octahedron]", "O1": "1 Bi at 2.08 Å, 1 Y at 2.18 Å, 2 Sr at 2.92 Å and 2 Ca at 2.92 Å", "O2": "1 Bi at 2.09 Å, 1 Y at 2.23 Å, 1 Ca at 2.49 Å and 2 Sr at 2.66 and 3.37 Å"}, "shortest_distances_of_other_pairs_Å": {"Sr–Y": 3.61, "Sr–Bi": 3.61, "Ca–Y": 3.61, "Ca–Bi": 3.61}, "lowest_mixture_of_other_formulas": [{"formula": "Sr2YBiO6", "space_group": "P2_1/c", "share_of_atoms": 0.5, "formation_energy_eV_per_atom": -2.67, "structure_is_by_analogy": true}, {"formula": "Ca4Bi2O9", "space_group": "P2_1/c", "share_of_atoms": 0.375, "formation_energy_eV_per_atom": -2.258, "structure_is_by_analogy": true}, {"formula": "Y2O3", "space_group": "Ia-3", "share_of_atoms": 0.125, "formation_energy_eV_per_atom": -3.871, "structure_is_from": "the Materials Project"}], "energy_above_that_mixture_meV_per_atom": 70}, "notes_on_the_results": {"notes": ["Through its 12 O, Sr shares faces with 2 Ca, 4 Y and 4 Bi, edges with 4 Ca, and corners with 12 Sr. Through its 8 O, Ca shares faces with 2 Sr, edges with 4 Sr, 4 Y and 4 Bi, and corners with 4 Ca. Through its 6 O, Y shares faces with 4 Sr, edges with 4 Ca, and corners with 6 Bi. Through its 6 O, Bi shares faces with 4 Sr, edges with 4 Ca, and corners with 6 Y.", "The formation energy is relative to fcc Sr (ferromagnetic in r²SCAN, unlike the real metal; the moments lower that metal by about 8 meV per Sr atom), fcc Ca, hcp Y (ferromagnetic in r²SCAN, unlike the real metal; the moments lower that metal by about 40 meV per Y atom), rhombohedral Bi and O₂ molecules.", "Another structure of this formula, one from the Materials Project in space group P-1, lies 67 meV per atom below the crystal. That structure has a formation energy of −2.662 eV per atom and 14.3 Å³ per atom, and is listed with 20 atoms in its primitive cell. On its own mesh of k-points, that structure's gap is 2.8 eV in r²SCAN.", "No moments survive from a start with parallel spins.", "The band gap is indirect, from Γ to M. The least direct gap lies at Γ."]}, "run_times": {"relaxation_and_ground_state": ["The learned potential PET-MAD, first guess at the structure, which DFT may not use (20 atoms): 14 s on 4 vCPUs (AMD EPYC).", "r²SCAN single point, 3 runs (20 atoms): from 17 s (36 k-points) to 27 s (150 k-points) on 4 vCPUs (Intel Xeon), summing to 69 s.", "r²SCAN relaxation (20 atoms, 36 k-points, 4 steps): 28 s on 4 vCPUs (Intel Xeon).", "r²SCAN single point with band energies, 2 runs (20 atoms, 36 k-points): 13 s (bands at 47 k-points) and 15 s (bands at 65 k-points) on 16 vCPUs (AMD EPYC).", "r²SCAN+SOC single point with band energies (20 atoms, 36 k-points, bands at 10 k-points): 17 s on 16 vCPUs (AMD EPYC).", "Together these used 19 vCPU-minutes."]}}